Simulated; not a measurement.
{"formula": "HfFeRh4Zn2", "space_group": "P4/mmm", "property": "orbital make-up of the electronic states", "method": {"name": "r²SCAN, with Löwdin's projections of the states", "program": "our DFT code", "known_error": "In our tests on 61 crystals, our DFT code and VASP agreed within 0.05 eV on a centre and 1 point on a share nine times in ten, but another choice of orbitals often changes a share by 10 to 60% of itself, and typically moves a centre by 0.1 eV, or by 0.3 for an early metal's d and 0.7 for a metal's p."}, "notes": ["Our DFT code projects the states on free atoms' orbitals, made orthogonal by Löwdin's method, and our own script averages over energy, so counts and shares are approximate.", "A shell's centre is the mean energy of the middle 80% of its filled states, over all its element's atoms, and its marks are the means around their 10% and 90% points. Its count includes its share of the bonds, so a formally empty shell has one too.", "In our tests against measurement (in arXiv:1505.05245 and arXiv:2007.11150), r²SCAN put the d states of Zn and Cd 1.6 to 3.2 eV too high.", "Energies are from the Fermi level, and states are counted down to −12 eV, or −17 for Hf 5d and Zn 3d. A shell may have gaps between its marks, so its centre is a mean and needn't be a level. Weight in a distant band can pull a mark far out, and the centre too.", "Densities of states are of both spins, and are converged to about 5%, except beside narrow peaks and in dips. Those at the Fermi level are averaged over about 0.1 eV, so beside a steep edge they take in its tail.", "The rest of the states lies in shells that aren't named, such as most elements' outer s, or in no orbital, as between the atoms. Most metals' empty p shells aren't projected on, so their neighbours' counts and shares take in part of that weight.", "These states are calculated without spin–orbit coupling, which would split Hf 5d.", "The remaining notes are on the crystal's structure and ground state.", "r²SCAN can give a metal moments that are too large, or that the real one lacks, and can choose the wrong order."], "values": {"filled_shells": {"Hf 5d": {"electrons_per_atom": 3.0, "centre_eV": -3.11, "lower_mark_eV": -5.9, "upper_mark_eV": -0.9}, "Fe 3d": {"electrons_per_atom": 6.4, "centre_eV": -3.66, "lower_mark_eV": -5.1, "upper_mark_eV": -1.2}, "Rh 4d": {"electrons_per_atom": 8.5, "centre_eV": -2.55, "lower_mark_eV": -4.8, "upper_mark_eV": -1.0}, "Zn 3d": {"electrons_per_atom": 10.0, "centre_eV": -6.95, "lower_mark_eV": -7.1, "upper_mark_eV": -6.2}}, "states_at_the_fermi_level_per_eV_per_atom": 0.17, "mean_states_per_eV_per_atom_in_ranges_from_the_fermi_level": {"−1.5 to 0 eV": 0.85, "−0.3 to 0 eV": 0.26, "0 to 0.3 eV": 0.14, "0 to 1.5 eV": 0.45}, "shares_at_the_fermi_level_percent": {"Rh 4d": 40, "Hf 5d": 15, "Fe 3d": 11, "Zn 3d": 1, "the rest": 33}, "states_at_the_fermi_level_per_eV_per_atom_of_its_element": {"Hf 5d": 0.2, "Fe 3d": 0.15, "Rh 4d": 0.13, "Zn 3d": 0.006}}, "structure": {"cell": {"a": 4.301, "c": 6.125}, "sites": [["Hf", "1a", 0, 0, 0], ["Fe", "1d", 0.5, 0.5, 0.5], ["Rh", "4i", 0, 0.5, 0.2616], ["Zn", "1b", 0, 0, 0.5], ["Zn", "1c", 0.5, 0.5, 0]], "relaxed_in": "r²SCAN", "starting_structure": "a calculated one from the Open Quantum Materials Database"}, "ground_state": {"method": "r²SCAN", "program": "our DFT code", "energy_above_hull_meV_per_atom": 0, "magnetic_order": "ferromagnetic"}, "notes_on_the_results": {"notes": ["Within 1.5 eV of the Fermi level the density of states, per eV and atom and averaged over about 0.1 eV, is highest (1.35) at the lower end of that range. Within 1.5 eV of the Fermi level it is lowest (0.13) at +0.30 eV."]}, "run_times": {"this_property": ["Our DFT code, r²SCAN single point with density of states (8 atoms, 384 k-points, 2,475-point k-mesh for the density of states, spin-polarised): 29 s on 16 vCPUs (AMD EPYC)."]}}